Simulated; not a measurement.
{"formula": "ZrAl2", "space_group": "P6_3/mmc", "property": "relaxed structure and ground state", "method": {"name": "r²SCAN", "program": "VASP 6.6.1", "in_general": "The crystal is relaxed with density functional theory in VASP, a plane-wave PAW code, using r²SCAN, a meta-GGA functional, with spin. DFT starts from a learned potential's guess (PET-MAD or PET-OMat) where that lies near the starting structure, and from the starting structure too where the guess goes far. A few collinear magnetic orders are tried wherever a moment survives, and the relaxation keeps the starting symmetry unless such an order lowers it. All this is at 0 K, for perfectly ordered crystals, without zero-point energy, spin–orbit coupling, a Hubbard U or long-range dispersion forces. VASP gives the energies, forces and stresses, and our own optimiser moves the atoms and the cell, with the stress corrected for the finite cutoff."}, "structure": {"cell": {"a": 5.278, "c": 8.731}, "sites": [["Zr", "4f", "1/3", "2/3", 0.0645], ["Al", "2a", 0, 0, 0], ["Al", "6h", 0.8292, 0.6584, 0.25]], "relaxed_in": "r²SCAN", "starting_structure": "a calculated one from the Materials Project", "before_relaxation": {"space_group": "P6_3/mmc", "cell": {"a": 5.276, "c": 8.739}, "sites": [["Zr", "4f", "1/3", "2/3", 0.0651], ["Al", "2a", 0, 0, 0], ["Al", "6h", 0.8293, 0.6586, 0.25]]}}, "values": {"volume_Å3_per_atom": 17.55, "density_g_per_cm3": 4.58, "formation_energy_eV_per_atom": -0.609, "cohesive_energy_eV_per_atom": 4.9, "band_gap_eV": 0.0, "magnetic_order": "none"}, "notes_on_the_results": {"notes": ["Relaxed ZrAl₂: space group P6_3/mmc, 12 atoms in the primitive cell, 17.55 Å³ per atom, 4.58 g/cm³", "Neighbours: Zr has 12 Al (9 at 3.10 and 3 at 3.12 Å) and 4 Zr (1 at 3.24 and 3 at 3.25 Å). Al1 has 6 Al at 2.68 Å and 6 Zr at 3.10 Å [icosahedron]. Al2 has 6 Al (2 at 2.57, 2 at 2.68 and 2 at 2.70 Å) and 6 Zr (4 at 3.10 and 2 at 3.12 Å) [icosahedron].", "Formation energy: −0.609 eV per atom, from ω-Zr (space group P6/mmm, lower in r²SCAN than its usual form) and fcc Al (space group Fm-3m).", "Cohesive energy: 4.90 eV per atom, from free atoms. The elements' own are Zr 5.68, Al 3.60. These all leave out spin–orbit coupling, which usually lowers a free atom's energy more than a bound one's, and so would probably lower the crystal's cohesive energy by up to about 0.03 eV per atom.", "Magnetism: no moments. No lower state came from starting with parallel spins.", "Band gap (r²SCAN): none, so it is a metal. The density of states at the Fermi level, averaged over about 0.1 eV, is 0.32 per eV per atom."]}, "run_times": {"this_calculation": ["VASP, r²SCAN single point, 4 runs (12 atoms): from 99 s (144 k-points, light settings) to 4.6 min (144 k-points, spin-polarised, light settings) on 4 vCPUs (AMD EPYC), summing to 12 min.", "The learned potential PET-OMat, finite-difference Hessian to precondition DFT's relaxation, 2 runs (12 atoms): 8 to 9 s each on 4 vCPUs (AMD EPYC).", "VASP, r²SCAN relaxation, 2 runs (12 atoms, 3 steps): 2.4 min (144 k-points) and 3.1 min (320 k-points) on 16 vCPUs (AMD EPYC).", "VASP, r²SCAN single point with band energies (12 atoms, 320 k-points, bands at 337 k-points): 5.2 min on 16 vCPUs (AMD EPYC).", "Together these used 3.7 vCPU-hours."]}}